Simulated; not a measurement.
{"series": "The Al adatom on Al (fcc)", "what_changes": "the face", "about": "These values are gathered from the members' own records, and the series may have further members that aren't given here. A pair of members is compared in the methods that have both. The methods disagree on it if two put it in opposite orders, each by more than any stated margin, and it's otherwise too close to tell if one is within that margin. Signs are counted likewise. A percentage is null where the mean size is within the margin. Agreement between methods doesn't show that they're right.", "quantities": [{"quantity": "its migration barrier in the easiest direction, in eV", "methods_and_checks": ["Plane-wave DFT, on the structures of each member's meta-GGA, which began from a learned potential's search. PBEsol and RPBE are single points. A migration barrier is the highest saddle of the lowest route found on which the defect advances without end, over the lowest form that has the same atoms, which needn't lie on that route. The faces are bare and relaxed, and are ideal cuts unless a note says otherwise. A plane's energy here is the mean of an ideal cut's two sides, so a single face of another plane can be lower. This method missed its lab check. The main method differed from 11 measured barriers of a metal's own adatom, on faces of Al, Cu, Ir, Rh and W, by 22% on average (9 too high), and gave no value for 1 more. Our limit for passing is 20%. Vacancies, formation energies and compounds' faces are unchecked."], "members": [{"member": "(100)", "note": "Its cell has 175 sites.", "r²SCAN": 0.43, "PBEsol": 0.4, "RPBE": 0.35}, {"member": "(110)", "note": "Its cell has 160 sites.", "r²SCAN": 0.45, "PBEsol": 0.38, "RPBE": 0.38}, {"member": "(111)", "note": "Its cell has 150 sites.", "r²SCAN": 0.04, "PBEsol": 0.03, "RPBE": 0.04}, {"member": "(210)", "note": "Its cell has 180 sites. In r²SCAN the Al adatom on (210) forms for under 0.15 eV in the larger slab, so in equilibrium this face wouldn't stay as it was cut. In r²SCAN the Al vacancy on (210) forms for under 0.15 eV in the larger slab, so in equilibrium this face wouldn't stay as it was cut.", "r²SCAN": 0.66, "PBEsol": 0.6, "RPBE": 0.55}, {"member": "(311)", "note": "Its cell has 132 sites.", "r²SCAN": 0.31, "PBEsol": 0.27, "RPBE": 0.26}, {"member": "(331)", "note": "Its cell has 135 sites. The potential's search left paths untried or unsettled that might be lower across [-110].", "r²SCAN": 0.44, "PBEsol": 0.43, "RPBE": 0.38}], "agreement": {"margin": 0.05, "all methods": {"on_each_member's_sign": {"agree": 5, "disagree": 0, "too_close_to_tell": 1}, "on_each_pair's_order": {"agree": 12, "disagree": 0, "too_close_to_tell": 3}}, "PBEsol against r²SCAN": {"on_each_member's_sign": {"agree": 5, "disagree": 0, "too_close_to_tell": 1}, "on_each_pair's_order": {"agree": 12, "disagree": 0, "too_close_to_tell": 3}, "mean_difference": -0.0367, "mean_absolute_difference_as_percent_of_the_mean_size": 9.4, "mean_absolute_difference_in_changes_between_members_as_percent_of_their_mean_size": 13.0}, "RPBE against r²SCAN": {"on_each_member's_sign": {"agree": 5, "disagree": 0, "too_close_to_tell": 1}, "on_each_pair's_order": {"agree": 12, "disagree": 0, "too_close_to_tell": 3}, "mean_difference": -0.0617, "mean_absolute_difference_as_percent_of_the_mean_size": 15.9, "mean_absolute_difference_in_changes_between_members_as_percent_of_their_mean_size": 18.4}}}, {"quantity": "its activation energy in the easiest direction, with its effective formation from the bulk at the exact composition, in eV", "methods_and_checks": ["Plane-wave DFT, on the structures of each member's meta-GGA, which began from a learned potential's search. PBEsol and RPBE are single points. A migration barrier is the highest saddle of the lowest route found on which the defect advances without end, over the lowest form that has the same atoms, which needn't lie on that route. The faces are bare and relaxed, and are ideal cuts unless a note says otherwise. A plane's energy here is the mean of an ideal cut's two sides, so a single face of another plane can be lower. This method missed its lab check. The main method differed from 11 measured barriers of a metal's own adatom, on faces of Al, Cu, Ir, Rh and W, by 22% on average (9 too high), and gave no value for 1 more. Our limit for passing is 20%. Vacancies, formation energies and compounds' faces are unchecked."], "members": [{"member": "(100)", "note": "Its cell has 175 sites.", "r²SCAN": 0.96, "PBEsol": 1.0, "RPBE": 0.81}, {"member": "(110)", "note": "Its cell has 160 sites.", "r²SCAN": 0.69, "PBEsol": 0.58}, {"member": "(111)", "note": "Its cell has 150 sites.", "r²SCAN": 0.95, "PBEsol": 0.95, "RPBE": 0.81}, {"member": "(311)", "note": "Its cell has 132 sites.", "r²SCAN": 0.6, "PBEsol": 0.56, "RPBE": 0.5}, {"member": "(331)", "note": "Its cell has 135 sites. The potential's search left paths untried or unsettled that might be lower across [-110].", "r²SCAN": 0.63, "PBEsol": 0.59}], "agreement": {"margin": 0.05, "all methods": {"on_each_member's_sign": {"agree": 5, "disagree": 0}, "on_each_pair's_order": {"agree": 6, "disagree": 0, "too_close_to_tell": 4}}, "PBEsol against r²SCAN": {"on_each_member's_sign": {"agree": 5, "disagree": 0}, "on_each_pair's_order": {"agree": 6, "disagree": 0, "too_close_to_tell": 4}, "mean_difference": -0.03, "mean_absolute_difference_as_percent_of_the_mean_size": 6.0, "mean_absolute_difference_in_changes_between_members_as_percent_of_their_mean_size": 32.7}, "RPBE against r²SCAN": {"on_each_member's_sign": {"agree": 3, "disagree": 0}, "on_each_pair's_order": {"agree": 2, "disagree": 0, "too_close_to_tell": 1}, "mean_difference": -0.13, "mean_absolute_difference_as_percent_of_the_mean_size": 15.5, "mean_absolute_difference_in_changes_between_members_as_percent_of_their_mean_size": 13.9}}}]}